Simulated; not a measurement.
{"formula": "YAgS2", "space_group": "P3m1", "property": "band gap", "method": {"name": "HSE06, without phonons or spin–orbit coupling, but for the values that name the coupling", "program": "dft", "known_error": "In our tests on 80 compounds of Cu or Ag, HSE06 missed the measured gap by 0.35 eV on average, and was usually too narrow."}, "notes": ["HSE06's band edges were sought on its k-mesh, at points where the ground state's bands lie at or near their edges, and where its own levels pointed to a narrower gap. So a place that symmetry doesn't fix is usually taken from those bands, and is only rough.", "Coordinates of k are in the reciprocal axes of the conventional cell."], "caution": "The crystal's structure or ground state is in some doubt; see the notes after the results.", "values": {"band_gap_eV": 3.14, "gap_type": "indirect", "valence_top_at": "near k = (0.1, 0.07, 0)", "conduction_bottom_at": "L", "least_direct_gap_eV": 3.28, "least_direct_gap_at": "Γ", "band_gap_with_spin_orbit_eV": 3.12}, "structure": {"cell": {"a": 4.033, "c": 6.634}, "sites": [["Ag", "1a", 0, 0, 0], ["Y", "1b", "1/3", "2/3", 0.4217], ["S", "1a", 0, 0, 0.6283], ["S", "1c", "2/3", "1/3", 0.1869]], "relaxed_in": "r²SCAN", "starting_structure": "a calculated one from the Open Quantum Materials Database"}, "ground_state": {"method": "r²SCAN", "program": "dft", "energy_above_hull_meV_per_atom": 8, "band_gap_eV": 2.51, "magnetic_order": "none"}, "notes_on_the_results": {"notes": ["The gap with spin–orbit coupling is HSE06's, less the 0.02 eV that the coupling takes from the gap in r²SCAN on this structure.", "The remaining notes are on the crystal's structure and ground state.", "The crystal lies 8 meV per atom above another structure of this formula, one built by analogy with a form of YCuS₂, in space group Pnma."]}, "run_times": {"this_property": ["HSE06 single point with band energies (4 atoms, 144 k-points, bands at 1 k-point): 16 s on 16 vCPUs (AMD EPYC).", "r²SCAN+SOC single point with band energies (4 atoms, 144 k-points, with a search for the band edges over many further k-points): 9 s on 16 vCPUs (AMD EPYC).", "Together these used 6.7 vCPU-minutes.", "Of these, the runs added for a study of the band edges with spin–orbit coupling (methods run: r²SCAN+SOC) used 2.4 vCPU-minutes.", "A calculation may also rest on runs that weren't added for it."]}}